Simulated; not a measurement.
{"formula": "CrPa8S17", "space_group": "C2/m", "property": "electric field gradients and quadrupole couplings", "method": {"name": "r²SCAN", "program": "dft", "known_error": "In our tests on 74 crystals, none a known magnet or with a U, 83 quadrupole couplings lay typically 10% from the measured ones, but small ones can be far off, and in four salts with nearly degenerate d orbitals Fe's Mössbauer splittings were mostly 1.6 to 3 times too large."}, "notes": ["The gradients are for atoms at rest. Vzz is the tensor's principal value of largest size. A coupling is the size of eQVzz/h, for the isotope's tabulated quadrupole moment Q (Stone, IAEA, INDC(NDS)-0833, 2021). A site's number counts its element's sites in the structure's order.", "Spin–orbit coupling is left out, which can move the gradients at and beside Pa. In our tests it moved some heavy elements' by next to nothing, and Bi's in Bi₂Se₃ by over half.", "The gradients are those of the magnetic state, whose order, uneven filling of the orbitals or slight distortion can give a site a gradient or an asymmetry that the structure's symmetry forbids. Where it makes a site's atoms differ, the largest is given. An NQR line leaves out the hyperfine field of that order, which would split it.", "The remaining notes are on the crystal's structure and ground state.", "Few compounds of Pa have been made, so a missing competing phase is likelier than usual.", "A partly filled 5f shell has several states in r²SCAN, and a calculation can end in one that is up to 0.1 eV per atom above the lowest, with another gap and another ranking of the magnetic orders.", "r²SCAN puts the filled 5f levels of protactinium too high and the empty ones too low, which can close a gap, and then makes its magnetic order unreliable.", "Without a U, r²SCAN can turn an insulating sulfide or selenide with moments into a metal, as r²SCAN did GaV₄S₈ in our tests, though most such metals had no gap in HSE06 either.", "r²SCAN can give a metal moments that are too large, or that the real one lacks, and can choose the wrong order."], "caution": "Some of these results are doubtful; see the notes after them.", "values": {"sites": {"Cr": {"Vzz_1e21_V_per_m2": 0.8, "asymmetry": 0.7, "isotope": "53Cr", "quadrupole_coupling_size_MHz": 2.9, "highest_NQR_line_MHz": 1.56}, "Pa1": {"Vzz_1e21_V_per_m2": null}, "Pa2": {"Vzz_1e21_V_per_m2": null}, "Pa3": {"Vzz_1e21_V_per_m2": null}, "S1": {"Vzz_1e21_V_per_m2": 1.03, "asymmetry": 0.66, "Vzz_axis": "at 68° to its shortest bond (to Pa)", "isotope": "33S", "quadrupole_coupling_size_MHz": 1.72, "highest_NQR_line_MHz": 0.92}, "S2": {"Vzz_1e21_V_per_m2": 1.78, "asymmetry": 0.87, "Vzz_axis": "towards a neighbouring Cr", "isotope": "33S", "quadrupole_coupling_size_MHz": 2.99, "highest_NQR_line_MHz": 1.67}, "S3": {"Vzz_1e21_V_per_m2": 1.76, "asymmetry": 0.33, "Vzz_axis": "along b", "isotope": "33S", "quadrupole_coupling_size_MHz": 2.96, "highest_NQR_line_MHz": 1.51}, "S4": {"Vzz_1e21_V_per_m2": -1.88, "asymmetry": 0.68, "Vzz_axis": "at 60° to its shortest bond (to Pa)", "isotope": "33S", "quadrupole_coupling_size_MHz": 3.15, "highest_NQR_line_MHz": 1.69}, "S5": {"Vzz_1e21_V_per_m2": 0.63, "asymmetry": 0.28, "Vzz_axis": "towards a neighbouring S", "isotope": "33S", "quadrupole_coupling_size_MHz": 1.06, "highest_NQR_line_MHz": 0.538}, "S6": {"Vzz_1e21_V_per_m2": -1.2, "asymmetry": 0.86, "Vzz_axis": "at 34° to its shortest bond (to Pa)", "isotope": "33S", "quadrupole_coupling_size_MHz": 2.02, "highest_NQR_line_MHz": 1.13}, "S7": {"Vzz_1e21_V_per_m2": 2.81, "asymmetry": 0.54, "Vzz_axis": "towards a neighbouring Cr", "isotope": "33S", "quadrupole_coupling_size_MHz": 4.72, "highest_NQR_line_MHz": 2.47}}}, "structure": {"cell": {"a": 13.341, "b": 8.471, "c": 10.463, "beta": 101.43}, "sites": [["Cr", "2a", 0, 0, 0], ["Pa", "4i", 0.2036, 0, 0.4578], ["Pa", "4i", 0.3173, 0, 0.9824], ["Pa", "8j", 0.0625, 0.2432, 0.7025], ["S", "2c", 0, 0, 0.5], ["S", "4i", 0.0554, 0, 0.2275], ["S", "4i", 0.2148, 0, 0.7233], ["S", "4i", 0.2993, 0, 0.2447], ["S", "4i", 0.4829, 0, 0.8325], ["S", "8j", 0.127, 0.3049, 0.4639], ["S", "8j", 0.1326, 0.1898, 0.9701]], "relaxed_in": "r²SCAN", "starting_structure": "a guess, made by putting other elements into another crystal's structure, and relaxing or resizing it with learned potentials"}, "ground_state": {"method": "r²SCAN", "program": "dft", "energy_above_hull_meV_per_atom": 0, "magnetic_order": "ferromagnetic"}, "notes_on_the_results": {"notes": ["In 10²¹ V/m², Vzz comes out as +5.67 (asymmetry 0.48) at Pa1, +7.35 (asymmetry 0.32) at Pa2 and +8.5 (asymmetry 0.19) at Pa3. That isn't given as a value, since the f shell may be partly filled, and this calculation can't be relied on for which of its orbitals are filled.", "By Löwdin's projections, S2's p orbital along the axis of Vzz holds 1.49 electrons, and the two across it 1.52 each on average; S4's p orbital along the axis of Vzz holds 1.51 electrons, and the two across it 1.48 each on average; S7's p orbital along the axis of Vzz holds 1.50 electrons, and the two across it 1.52 each on average. These counts move charge from anions to cations, so they compare only between sites with like neighbours, and to about 0.03 electron. In our tests an imbalance of under 0.2 electron followed the gradient poorly.", "At Cr, a coarser mesh of k-points may change the gradient by up to a quarter, or by 0.04 × 10²¹ V/m² where it is small.", "Where the asymmetry is near 1, Vzz's sign and axis say little.", "The remaining notes are on the crystal's structure and ground state.", "The ground state's moments on protactinium are the spins alone, without the orbital moments that spin–orbit coupling brings. The real moments on protactinium, and their order, may be quite different, or they may vanish.", "Spin–orbit coupling takes the ground state's density of states at the Fermi level from 0.47 to 0.70 per eV per atom. So large a change may come from a sharp peak, and is then unreliable."]}, "run_times": {"this_property": ["r²SCAN single point with electric field gradients, 2 runs (26 atoms, spin-polarised): 3.9 min (96 k-points) and 8.4 min (192 k-points) on 16 vCPUs (Intel Xeon).", "r²SCAN single point (26 atoms, 180 k-points, spin-polarised): 7.1 min on 16 vCPUs (Intel Xeon).", "Together these used 5.2 vCPU-hours."]}}